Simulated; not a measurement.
{"formula": "SrHI", "space_group": "P4/nmm", "property": "Seebeck coefficient against doping and temperature", "of": {"carriers": "holes"}, "method": {"name": "Boltzmann equation at a constant relaxation time, on HSE06's bands with spin–orbit coupling, as our own script fitted them to its levels and r²SCAN's", "program": "The DFT code and BoltzTraP2 26.3.1", "known_error": "In our only tests with gaps over 1 eV in r²SCAN, on three oxides and TiCoSb, whose gaps reach 2.2 eV, it fell short of all 14 measured coefficients, typically by a third. Our checks add no k-points between the lines that a note describes, so a value can occasionally be off by several times what they show, above all where many bands cross near an edge, as in a supercell."}, "notes": ["Each mass is that of one parabolic band with as many holes and the same conductivity or Seebeck coefficient.", "The values without an axis are for grains of all orientations side by side.", "While one sign of carrier conducts, the coefficient depends on how the relaxation time changes with energy, and not on its length. The second set of values has scattering in proportion to the density of states, which in doped crystals missed measurements by more, nearly always falling short, and sometimes had the wrong sign.", "The highest power factor is sought among the dopings of 10¹⁷ to 10²¹ per cm³ that give the coefficient the carriers' own sign, and leave the Fermi level within 0.5 eV of the gap.", "Doping only moves the Fermi level in the static crystal's bands, which is crude at 10²¹ per cm³. Phonon drag and polarons are left out, and whether the crystal can be so doped or so heated isn't calculated.", "The remaining notes are on the crystal's structure and ground state.", "The gap in r²SCAN+rVV10 is typically 20 to 30% too narrow, by our tests.", "With spin–orbit coupling a gap in r²SCAN+rVV10 is usually too narrow, so it needn't be nearer the real one than the gap without."], "values": {"net_doping_per_cm3": [1e+18, 1e+19, 1e+20, 1e+21], "seebeck_coefficient_microvolt_per_K": {"300 K": [454, 260, 99, 31], "600 K": [551, 354, 173, 62], "900 K": [615, 417, 229, 94]}, "seebeck_coefficient_with_scattering_by_density_of_states_microvolt_per_K": {"300 K": [400, 209, 57, -4], "600 K": [488, 292, 111, -1], "900 K": [542, 345, 156, 14]}, "seebeck_coefficient_by_axis_microvolt_per_K": {"a": {"300 K": [458, 264, 105, 42], "600 K": [563, 367, 187, 85], "900 K": [638, 440, 254, 125]}, "c": {"300 K": [452, 258, 95, 20], "600 K": [543, 346, 163, 37], "900 K": [598, 400, 210, 57]}}, "conductivity_over_relaxation_time_1e18_per_ohm_m_s": {"300 K": [0.042, 0.42, 3.7, 23], "600 K": [0.036, 0.36, 3.3, 21], "900 K": [0.031, 0.31, 2.9, 20]}, "conductivity_over_relaxation_time_by_axis_1e18_per_ohm_m_s": {"a": {"300 K": [0.023, 0.23, 2.1, 17], "600 K": [0.021, 0.21, 2.0, 17], "900 K": [0.019, 0.19, 1.9, 16]}, "c": {"300 K": [0.08, 0.79, 6.9, 33], "600 K": [0.067, 0.66, 5.9, 30], "900 K": [0.054, 0.53, 4.9, 27]}}, "fermi_level_below_the_valence_band_top_eV": {"300 K": [-0.07, -0.01, 0.09, 0.34], "600 K": [-0.2, -0.08, 0.06, 0.33], "900 K": [-0.36, -0.18, 0.01, 0.3]}, "conductivity_mass_in_electron_masses": {"300 K": [0.67, 0.68, 0.76, 1.3], "600 K": [0.78, 0.78, 0.85, 1.3], "900 K": [0.91, 0.92, 0.98, 1.4]}, "seebeck_mass_in_electron_masses": {"300 K": [0.73, 0.74, 0.77, 1.0], "600 K": [0.78, 0.78, 0.81, 1.1], "900 K": [0.85, 0.86, 0.88, 1.1]}, "highest_power_factor_over_relaxation_time_1e10_W_per_m_K2_s": {"300 K": 3.9, "600 K": 10, "900 K": 18}, "doping_at_that_power_factor_per_cm3": {"300 K": 5e+19, "600 K": 2e+20, "900 K": 4e+20}, "seebeck_coefficient_at_that_power_factor_microvolt_per_K": {"300 K": 138, "600 K": 140, "900 K": 133}, "gap_of_these_bands_eV": 3.93}, "structure": {"origin_choice": 2, "cell": {"a": 4.303, "c": 8.381}, "sites": [["Sr", "2c", 0.25, 0.25, 0.1551], ["H", "2a", 0.75, 0.25, 0], ["I", "2c", 0.25, 0.25, 0.6678]], "relaxed_in": "r²SCAN+rVV10", "starting_structure": "a calculated one from the Materials Project"}, "ground_state": {"method": "r²SCAN+rVV10", "program": "dft", "energy_above_hull_meV_per_atom": 0, "magnetic_order": "none"}, "notes_on_the_results": {"notes": ["The bands are r²SCAN's, corrected by a fit to HSE06's own levels at 42 k-points. Near the edges the fit misses a point that is left out of it by about 2 meV, on average.", "The bands have a gap of 3.93 eV, against a gap of 3.57 eV in r²SCAN with spin–orbit coupling.", "Within 0.3 eV of their top, the valence bands have maxima at Z (one valley). Valleys with a barrier of under 15 meV between them count as one. Where two bands cross, the interpolation can make the crossing look like a valley.", "The sums count the calculated bands' states within 1.2 eV of the band edges, with BoltzTraP2's limit on the Fermi function's argument (fd._FD_XMAX) set to 60. For the second set, our script finds the mean squared velocity at each energy in bins of 0.005 meV, on up to eight randomly shifted k-meshes.", "BoltzTraP2 interpolated the bands from 382 k-points that symmetry leaves distinct, and misses further points near the edges by about 1 meV. The crystal's lattice planes lie up to 8.4 Å apart, so each k-point near a band edge was put on a line of 12 across the zone, at right angles to those planes. As a check, the sums were repeated with lines of half as many, and with a Fourier series that is smoother from one line to the next, each time with other random shifts. That changes the given tables of Seebeck coefficients and conductivities by 4% or less, with a coefficient's size taken as at least 86 μV/K and at most 500."]}, "run_times": {"this_property": ["r²SCAN single point, 2 runs (6 atoms): 5 s (216 k-points) and 7 s (64 k-points) on 4 vCPUs (AMD EPYC).", "r²SCAN single point with band energies, 2 runs (6 atoms, 64 k-points): 6 s (bands at 19 k-points) and 7 s (bands at 64 k-points) on 4 vCPUs (AMD EPYC).", "r²SCAN+SOC single point with band energies, 2 runs (6 atoms, 64 k-points): 8 s (bands at 12 k-points) and 17 s (bands at 32 k-points) on 4 vCPUs (AMD EPYC).", "r²SCAN+SOC single point with band energies, 2 runs (6 atoms, 64 k-points): 9 s (bands at 46 k-points) and 12 s (bands at 90 k-points) on 16 vCPUs (AMD EPYC).", "Gaussian-process model of a hybrid's correction to the bands, 3 runs: 1 s each on 4 vCPUs (AMD EPYC), summing to 3 s.", "HSE06+SOC single point with band energies, 2 runs (6 atoms, 75 k-points, light settings): 49 s (bands at 18 k-points) and 51 s (bands at 12 k-points) on 16 vCPUs (AMD EPYC).", "r²SCAN+SOC single point with band energies, 2 runs (6 atoms, 64 k-points): 29 s (bands at 131 k-points) and 30 s (bands at 130 k-points) on 16 vCPUs (Intel Xeon).", "BoltzTraP2, band interpolation and Boltzmann transport, 3 runs (6 atoms, 5 bands): from 8 s to 8 s (both of those: 382 irreducible k-points) on 4 vCPUs (AMD EPYC), summing to 24 s.", "BoltzTraP2, band interpolation and search for valleys (6 atoms, 5 bands, 127 irreducible k-points): 3 s on 4 vCPUs (AMD EPYC).", "Together these used 53 vCPU-minutes."]}}